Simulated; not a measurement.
{"formula": "AuSbTe2", "space_group": "R-3m", "property": "plasma frequency and Fermi velocity", "method": {"name": "r²SCAN+rVV10", "program": "The DFT code and BoltzTraP2 26.3.1", "known_error": "In our tests on 28 metals, its plasma frequencies missed the measured ones by 13% in the median and were mostly too high, most of all in the magnets Fe and FeSn, at 1.7 and 2.6 times the measured."}, "notes": ["BoltzTraP2 interpolated the bands from 213 irreducible k-points. The sums over the Fermi surface are at 300 K, without spin–orbit coupling. The plasma frequency is Drude's, unscreened. All electrons are taken to have one mean free path λ, which isn't calculated. Correlations that make electrons heavier are left out."], "values": {"plasma_frequency_eV": 6.69, "rms_fermi_velocity_1e5_m_per_s": 12.1, "resistivity_times_mean_free_path_1e-16_ohm_m2": 13.6, "lowest_plasma_frequency_eV": 6.59, "highest_plasma_frequency_eV": 6.9, "resistivity_times_mean_free_path_along_best_axis_1e-16_ohm_m2": 13.0, "resistivity_times_mean_free_path_along_worst_axis_1e-16_ohm_m2": 13.9}, "structure": {"cell": {"a": 4.253, "c": 20.573}, "sites": [["Au", "3a", 0, 0, 0], ["Sb", "3b", 0, 0, 0.5], ["Te", "6c", 0, 0, 0.2569]], "relaxed_in": "r²SCAN+rVV10", "starting_structure": "a calculated one from the Alexandria database"}, "ground_state": {"method": "r²SCAN+rVV10", "program": "dft", "energy_above_hull_meV_per_atom": 64, "magnetic_order": "none"}, "notes_on_the_results": {"notes": ["The plasma frequency is 6.59 eV in the ab plane and 6.90 along c, with a root mean square of 6.69. On their own k-mesh, these sums have 0.31 states per eV and atom at the Fermi level.", "The resistivity times λ is 13.9 × 10⁻¹⁶ Ω m² in the ab plane and 13.0 along c, with a harmonic mean of 13.6."]}, "run_times": {"this_property": ["r²SCAN+rVV10 single point with band energies, 2 runs (4 atoms, 500 k-points): 9 s (bands at 98 k-points) and 10 s (bands at 213 k-points) on 4 vCPUs (AMD EPYC).", "r²SCAN+rVV10 single point with band energies (4 atoms, 500 k-points, bands at 320 k-points): 7 s on 16 vCPUs (AMD EPYC).", "BoltzTraP2, band interpolation and Boltzmann transport, 2 runs (4 atoms, 3 bands): 10 s (98 irreducible k-points) and 10 s (213 irreducible k-points) on 4 vCPUs (Intel Xeon).", "Together these used 4.5 vCPU-minutes."]}}